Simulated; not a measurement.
{"series": "The ions of MoH₃₋ₙClₙ, in the gas", "what_changes": "the number of H ligands that Cl replaces, n", "about": "These values are gathered from the members' own records, and the series may have further members that aren't given here. A pair of members is compared in the methods that have both. The methods disagree on it if two put it in opposite orders, each by more than any stated margin, and it's otherwise too close to tell if one is within that margin. Signs are counted likewise. A percentage is null where the mean size is within the margin. Agreement between methods doesn't show that they're right.", "quantities": [{"quantity": "the vertical ionisation energy, in eV", "methods_and_checks": ["Single points in PySCF, in a triple-zeta basis with diffuse functions (quadruple zeta for CCSD(T)), on ωB97X-D3(BJ) structures, with a shared spin–orbit shift and, unless the value is vertical, zero-point energy. A member may never have been made. The check that follows covers only the members that are marked as within it. On 24 measured vertical ionisation energies of transition metals' compounds (d⁰ and d¹⁰ halides and oxides, metallocenes and two carbonyls), ωB97M-V is off by a mean of 0.22 eV (2.3%), which passes the limit of 5% that was set beforehand, as do its trends."], "members": [{"member": "MoH3", "ωB97M-V": 8.85, "PBE0-D3(BJ)": 8.93, "r²SCAN-D4": 8.95, "B2GP-PLYP-D3(BJ)": 8.87, "CCSD(T)": 8.86}, {"member": "MoH2Cl", "ωB97M-V": 8.97, "PBE0-D3(BJ)": 8.97, "r²SCAN-D4": 8.91, "B2GP-PLYP-D3(BJ)": 8.91, "CCSD(T)": 8.92}, {"member": "MoHCl2", "ωB97M-V": 9.07, "PBE0-D3(BJ)": 8.99, "r²SCAN-D4": 8.8, "B2GP-PLYP-D3(BJ)": 8.88, "CCSD(T)": 8.92}, {"member": "MoCl3", "ωB97M-V": 9.31, "PBE0-D3(BJ)": 9.18, "r²SCAN-D4": 8.9, "B2GP-PLYP-D3(BJ)": 9.03, "CCSD(T)": 9.13}], "agreement": {"margin": 0.05, "all methods": {"on_each_member's_sign": {"agree": 4, "disagree": 0}, "on_each_pair's_order": {"agree": 1, "disagree": 2, "too_close_to_tell": 3}}, "PBE0-D3(BJ) against ωB97M-V": {"on_each_member's_sign": {"agree": 4, "disagree": 0}, "on_each_pair's_order": {"agree": 4, "disagree": 0, "too_close_to_tell": 2}, "mean_difference": -0.0325, "mean_absolute_difference_as_percent_of_the_mean_size": 0.8, "mean_absolute_difference_in_changes_between_members_as_percent_of_their_mean_size": 48.0}, "r²SCAN-D4 against ωB97M-V": {"on_each_member's_sign": {"agree": 4, "disagree": 0}, "on_each_pair's_order": {"agree": 1, "disagree": 2, "too_close_to_tell": 3}, "mean_difference": -0.16, "mean_absolute_difference_as_percent_of_the_mean_size": 2.3, "mean_absolute_difference_in_changes_between_members_as_percent_of_their_mean_size": 117.6}, "B2GP-PLYP-D3(BJ) against ωB97M-V": {"on_each_member's_sign": {"agree": 4, "disagree": 0}, "on_each_pair's_order": {"agree": 3, "disagree": 0, "too_close_to_tell": 3}, "mean_difference": -0.128, "mean_absolute_difference_as_percent_of_the_mean_size": 1.5, "mean_absolute_difference_in_changes_between_members_as_percent_of_their_mean_size": 69.6}, "CCSD(T) against ωB97M-V": {"on_each_member's_sign": {"agree": 4, "disagree": 0}, "on_each_pair's_order": {"agree": 5, "disagree": 0, "too_close_to_tell": 1}, "mean_difference": -0.0925, "mean_absolute_difference_as_percent_of_the_mean_size": 1.1, "mean_absolute_difference_in_changes_between_members_as_percent_of_their_mean_size": 45.3}}}, {"quantity": "the adiabatic ionisation energy, in eV", "methods_and_checks": ["Single points in PySCF, in a triple-zeta basis with diffuse functions (quadruple zeta for CCSD(T)), on ωB97X-D3(BJ) structures, with a shared spin–orbit shift and, unless the value is vertical, zero-point energy. A member may never have been made. Each ion has the lowest form that any start reached. Other isomers weren't searched for, and may lie lower. The check that follows covers only the members that are marked as within it. On 23 measured adiabatic ionisation energies of transition metals' compounds (small oxides, carbonyls, Cp compounds and three monofluorides), ωB97M-V is off by a mean of 0.22 eV (2.9%), which passes the limit of 5% that was set beforehand, as do its trends."], "members": [{"member": "MoH3", "note": "MoH3⁺ has 1 new H–H contact at a bonding distance (0.78 Å). So this value isn't comparable with an intact ion's.", "ωB97M-V": 7.5, "PBE0-D3(BJ)": 7.54, "r²SCAN-D4": 7.73, "B2GP-PLYP-D3(BJ)": 7.45, "CCSD(T)": 7.48}, {"member": "MoH2Cl", "note": "MoH2Cl⁺ has 1 new H–H contact at a bonding distance (0.78 Å). So this value isn't comparable with an intact ion's.", "ωB97M-V": 8.04, "PBE0-D3(BJ)": 8.05, "r²SCAN-D4": 8.21, "B2GP-PLYP-D3(BJ)": 7.99, "CCSD(T)": 8.05}, {"member": "MoHCl2", "ωB97M-V": 8.84, "PBE0-D3(BJ)": 8.77, "r²SCAN-D4": 8.65, "B2GP-PLYP-D3(BJ)": 8.67, "CCSD(T)": 8.73}, {"member": "MoCl3", "ωB97M-V": 9.11, "PBE0-D3(BJ)": 8.98, "r²SCAN-D4": 8.77, "B2GP-PLYP-D3(BJ)": 8.86, "CCSD(T)": 8.98}], "agreement": {"margin": 0.05, "all methods": {"on_each_member's_sign": {"agree": 4, "disagree": 0}, "on_each_pair's_order": {"agree": 6, "disagree": 0}}, "PBE0-D3(BJ) against ωB97M-V": {"on_each_member's_sign": {"agree": 4, "disagree": 0}, "on_each_pair's_order": {"agree": 6, "disagree": 0}, "mean_difference": -0.0375, "mean_absolute_difference_as_percent_of_the_mean_size": 0.7, "mean_absolute_difference_in_changes_between_members_as_percent_of_their_mean_size": 10.5}, "r²SCAN-D4 against ωB97M-V": {"on_each_member's_sign": {"agree": 4, "disagree": 0}, "on_each_pair's_order": {"agree": 6, "disagree": 0}, "mean_difference": -0.0325, "mean_absolute_difference_as_percent_of_the_mean_size": 2.8, "mean_absolute_difference_in_changes_between_members_as_percent_of_their_mean_size": 36.8}, "B2GP-PLYP-D3(BJ) against ωB97M-V": {"on_each_member's_sign": {"agree": 4, "disagree": 0}, "on_each_pair's_order": {"agree": 6, "disagree": 0}, "mean_difference": -0.13, "mean_absolute_difference_as_percent_of_the_mean_size": 1.6, "mean_absolute_difference_in_changes_between_members_as_percent_of_their_mean_size": 12.8}, "CCSD(T) against ωB97M-V": {"on_each_member's_sign": {"agree": 4, "disagree": 0}, "on_each_pair's_order": {"agree": 6, "disagree": 0}, "mean_difference": -0.0625, "mean_absolute_difference_as_percent_of_the_mean_size": 0.8, "mean_absolute_difference_in_changes_between_members_as_percent_of_their_mean_size": 9.1}}}, {"quantity": "the adiabatic electron affinity, in eV", "methods_and_checks": ["Single points in PySCF, in a triple-zeta basis with diffuse functions (quadruple zeta for CCSD(T)), on ωB97X-D3(BJ) structures, with a shared spin–orbit shift and, unless the value is vertical, zero-point energy. A member may never have been made. Each ion has the lowest form that any start reached. Other isomers weren't searched for, and may lie lower. The check that follows covers only the members that are marked as within it. On 36 measured adiabatic electron affinities of transition metals' compounds (mostly oxides and carbonyls, with only two halides), ωB97M-V is off by a mean of 0.20 eV (9.8%), which passes the limit of 12% that was set beforehand, as do its trends."], "members": [{"member": "MoH3", "ωB97M-V": 1.15, "PBE0-D3(BJ)": 1.11, "r²SCAN-D4": 1.07, "B2GP-PLYP-D3(BJ)": 1.06, "CCSD(T)": 1.21}, {"member": "MoH2Cl", "ωB97M-V": 1.96, "PBE0-D3(BJ)": 1.93, "r²SCAN-D4": 1.88, "B2GP-PLYP-D3(BJ)": 1.9, "CCSD(T)": 2.03}, {"member": "MoHCl2", "ωB97M-V": 2.46, "PBE0-D3(BJ)": 2.4, "r²SCAN-D4": 2.33, "B2GP-PLYP-D3(BJ)": 2.39, "CCSD(T)": 2.49}, {"member": "MoCl3", "ωB97M-V": 2.52, "PBE0-D3(BJ)": 2.4, "r²SCAN-D4": 2.31, "B2GP-PLYP-D3(BJ)": 2.39, "CCSD(T)": 2.48}], "agreement": {"margin": 0.05, "all methods": {"on_each_member's_sign": {"agree": 4, "disagree": 0}, "on_each_pair's_order": {"agree": 5, "disagree": 0, "too_close_to_tell": 1}}, "PBE0-D3(BJ) against ωB97M-V": {"on_each_member's_sign": {"agree": 4, "disagree": 0}, "on_each_pair's_order": {"agree": 5, "disagree": 0, "too_close_to_tell": 1}, "mean_difference": -0.0625, "mean_absolute_difference_as_percent_of_the_mean_size": 3.1, "mean_absolute_difference_in_changes_between_members_as_percent_of_their_mean_size": 6.3}, "r²SCAN-D4 against ωB97M-V": {"on_each_member's_sign": {"agree": 4, "disagree": 0}, "on_each_pair's_order": {"agree": 5, "disagree": 0, "too_close_to_tell": 1}, "mean_difference": -0.125, "mean_absolute_difference_as_percent_of_the_mean_size": 6.2, "mean_absolute_difference_in_changes_between_members_as_percent_of_their_mean_size": 9.5}, "B2GP-PLYP-D3(BJ) against ωB97M-V": {"on_each_member's_sign": {"agree": 4, "disagree": 0}, "on_each_pair's_order": {"agree": 5, "disagree": 0, "too_close_to_tell": 1}, "mean_difference": -0.0875, "mean_absolute_difference_as_percent_of_the_mean_size": 4.3, "mean_absolute_difference_in_changes_between_members_as_percent_of_their_mean_size": 5.0}, "CCSD(T) against ωB97M-V": {"on_each_member's_sign": {"agree": 4, "disagree": 0}, "on_each_pair's_order": {"agree": 5, "disagree": 0, "too_close_to_tell": 1}, "mean_difference": 0.03, "mean_absolute_difference_as_percent_of_the_mean_size": 2.5, "mean_absolute_difference_in_changes_between_members_as_percent_of_their_mean_size": 7.8}}}, {"quantity": "the peak of the total cross section for ionisation by electrons, in Å²", "methods_and_checks": ["The binary-encounter-Bethe (BEB) model, on PySCF's Hartree–Fock orbitals with its threshold moved to DFT's ionisation energy, or on G₀W₀'s levels from ωB97X-D3(BJ). Both have core potentials beyond Ne. On 1 measured peak cross section of a transition metal's compound, BEB on Hartree–Fock's levels is off by 0.30 Å² (2.0%), but that is too few to judge."], "members": [{"member": "MoH3", "BEB on Hartree–Fock's levels": 6.81, "BEB on G₀W₀'s levels": 7.77}, {"member": "MoH2Cl", "BEB on Hartree–Fock's levels": 8.99, "BEB on G₀W₀'s levels": 10.3}, {"member": "MoHCl2", "BEB on Hartree–Fock's levels": 11.0, "BEB on G₀W₀'s levels": 12.7}, {"member": "MoCl3", "BEB on Hartree–Fock's levels": 13.3, "BEB on G₀W₀'s levels": 15.2}], "agreement": {"BEB on G₀W₀'s levels against BEB on Hartree–Fock's levels": {"on_each_member's_sign": {"agree": 4, "disagree": 0}, "on_each_pair's_order": {"agree": 6, "disagree": 0}, "mean_difference": 1.47, "mean_absolute_difference_as_percent_of_the_mean_size": 14.6, "mean_absolute_difference_in_changes_between_members_as_percent_of_their_mean_size": 14.9}}}, {"quantity": "the mean static electronic polarisability, in Å³", "methods_and_checks": ["ωB97M-V without its VV10 term, in PySCF, with all electrons in x2c-TZVPPall and diffuse functions. The polarisability is the electronic part alone, from the dipole in small static fields. The check that follows covers only the members that are marked as within it. On 16 measured polarisabilities (of hydrides, halides, three metallocenes and OsO4), ωB97M-V is off by a mean of 0.31 Å³ (3.6%), which passes the limit of 6% that was set beforehand, as do its trends."], "members": [{"member": "MoH3", "ωB97M-V": 7.57}, {"member": "MoH2Cl", "ωB97M-V": 9.13}, {"member": "MoHCl2", "ωB97M-V": 10.8}, {"member": "MoCl3", "ωB97M-V": 12.4}]}]}